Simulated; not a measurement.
{"formula": "Mg3CdTe4", "space_group": "P-43m", "property": "core-level binding energy in X-ray photoemission", "of": {"line": "Mg 2p3/2"}, "method": {"name": "HSE06 without the valence electrons' spin–orbit coupling, with a core electron taken out of one atom in a supercell of 32 atoms, and the valence electrons relaxed (ΔSCF)", "program": "dft", "known_error": "In our tests without moments, this calculation in HSE06 missed 25 measured lines of B to Ti by 0.45 eV on average, mostly on the low side."}, "notes": ["The hole leaves the supercell charged. The DFT code adds 0.37 eV for its periodic images, with the electrons' permittivity of 5.5 that it gives in r²SCAN.", "Counted from the valence band's top, an energy tells as much of that top as of the atom's charge, and a spectrum that is counted from the Fermi level would lie higher.", "If the valence band's top is mainly of the p states of Te, spin–orbit coupling would raise it, and the energy with it, by tenths of an eV.", "The energies are the calculation's own, with no measured line to set their scale. In the supercell, the DFT code's search for a lower state of the electrons was off. Satellites, vibrations and surfaces are left out.", "The remaining notes are on the crystal's structure and ground state.", "The gap in r²SCAN+rVV10 is typically 20 to 30% too narrow, by our tests.", "With spin–orbit coupling a gap in r²SCAN+rVV10 is usually too narrow, so it needn't be nearer the real one than the gap without."], "values": {"binding_energy_from_the_valence_band_top_eV": 49.38, "counted_from": "the valence band's top"}, "structure": {"cell": {"a": 6.458}, "sites": [["Mg", "3c", 0, 0.5, 0.5], ["Cd", "1a", 0, 0, 0], ["Te", "4e", 0.253, 0.253, 0.253]], "relaxed_in": "r²SCAN+rVV10", "starting_structure": "an ordered model of a disordered alloy, made by putting other elements into a structure from the Materials Project or the Crystallography Open Database and relaxing it with the learned potential PET-OMat"}, "ground_state": {"method": "r²SCAN+rVV10", "program": "dft", "energy_above_hull_meV_per_atom": 2, "magnetic_order": "none"}, "notes_on_the_results": {"notes": ["The same calculation in plain r²SCAN gives 51.01 eV. Part of that difference is the core's own, and alike in all of the element's crystals."]}, "run_times": {"this_property": ["HSE06 single point (8 atoms, 32 k-points): 14 s on 16 vCPUs (AMD EPYC).", "r²SCAN DFPT permittivity and Born charges with their ground state (8 atoms, 5×5×5 k-mesh, 5×5×5 k-mesh for the density and further k-points of its own for the field's response): 15 s on 16 vCPUs (AMD EPYC).", "pydefect, image-charge correction: 1 s on 4 vCPUs (Intel Xeon).", "HSE06 ΔSCF core-level binding energy from a ground state and a spin-polarised core-hole run (32 atoms, 2×2×2 k-mesh): 8.4 min on 32 vCPUs (Intel Xeon).", "r²SCAN+rVV10 single point (8 atoms, 32 k-points): 5 s on 4 vCPUs (Intel Xeon).", "r²SCAN single point (8 atoms, 32 k-points): 6 s on 4 vCPUs (AMD EPYC).", "r²SCAN ΔSCF core-level binding energy from a ground state and a spin-polarised core-hole run (32 atoms, 2×2×2 k-mesh): 59 s on 16 vCPUs (AMD EPYC).", "Together these used 4.9 vCPU-hours."]}}